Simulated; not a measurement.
{"formula": "Gd2Si2O7", "space_group": "P-1", "property": "phonon spectrum", "method": {"name": "harmonic phonons by finite displacements in r²SCAN", "program": "The DFT code for the forces and phonopy 4.13 for the interpolation, with our own scripts for the force constants and sums", "known_error": "In our tests of r²SCAN on magnetic insulators, mostly with a U, the highest optical frequency at Γ, without any longitudinal shift, was typically 1% from the measured one and at worst 35% (17 crystals), and the entropy, which lacks the spins' part, up to 22% too low (4)."}, "notes": ["The force constants are from frozen waves at 8 distinct wavevectors, on a superlattice that is at least 13 Å across.", "The LO–TO splitting is from Born charges and ε∞ found by perturbation theory with PBEsol, on the crystal as relaxed in PBEsol, so the longitudinal modes and the highest frequency are less sure than the rest.", "The optical frequencies at Γ are without the shift of the longitudinal modes.", "The sums over the modes are given whether or not the crystal survives to each temperature, and leave out anharmonicity, thermal expansion and the spins' part.", "The forces are those of its calculated ferrimagnetic order at 0 K.", "An instability between the calculated wavevectors could be missed, as could a weak one to a uniform strain.", "The Debye temperature is that of a Debye spectrum with the same mean frequency, and can lie far from the usual one, which rests on the sound waves.", "The dispersion's lines are in the reciprocal axes of the conventional cell, and run from Γ up to the wave that doubles the primitive cell. A point with * is interpolated, which is least sure for the lowest branches, and can make a real mode imaginary. At ζ = 0 the longitudinal modes have their shift for that direction. Only the lowest and the highest modes are listed, and … stands for the rest.", "Wavevectors q are in the reciprocal axes of the conventional cell.", "The remaining notes are on the crystal's structure and ground state.", "The gap in r²SCAN is typically 20 to 30% too narrow, by our tests.", "r²SCAN can choose the wrong magnetic order, or give one to a crystal that really has none."], "caution": "The crystal's structure or ground state is in some doubt; see the notes after the results.", "values": {"has_imaginary_modes": false, "highest_frequency_cm-1": 1070, "optical_frequencies_at_gamma_cm-1": [43, 50, 53, 62, 69, 74, 78, 86, 86, 98, 104, 105, 112, 116, 116, 124, 127, 135, 138, 141, 147, 149, 152, 172, 174, 180, 185, 186, 194, 197, 203, 204, 207, 210, 216, 222, 225, 230, 232, 237, 239, 246, 247, 248, 255, 263, 264, 267, 275, 275, 276, 279, 283, 286, 290, 298, 298, 311, 323, 342, 345, 347, 359, 362, 367, 377, 380, 388, 395, 407, 411, 436, 438, 441, 444, 451, 458, 470, 476, 481, 489, 498, 506, 511, 512, 516, 524, 525, 534, 540, 543, 545, 555, 556, 567, 576, 590, 679, 682, 706, 716, 828, 835, 841, 843, 852, 864, 870, 878, 891, 892, 907, 913, 927, 934, 945, 948, 954, 958, 960, 963, 965, 971, 980, 989, 1005, 1005, 1018, 1026], "highest_longitudinal_frequency_at_gamma_cm-1": 1069, "frequencies_at_zone_boundary_cm-1": {"q = (0, 0, 1/2)": [16, 38, 39, 42, 54, 59, 68, 69, 74, 81, 85, 89, 98, 101, 104, 108, 112, 117, 122, 133, 134, 141, 142, 149, 149, 154, 174, 179, 180, 188, 193, 195, 196, 197, 206, 207, 211, 216, 217, 224, 229, 235, 237, 240, 244, 247, 247, 256, 263, 266, 270, 274, 276, 280, 281, 287, 287, 293, 298, 304, 321, 330, 341, 344, 348, 358, 366, 368, 378, 379, 386, 397, 410, 420, 428, 434, 444, 454, 455, 459, 470, 485, 487, 494, 500, 506, 514, 516, 522, 523, 531, 537, 537, 543, 553, 554, 560, 570, 581, 588, 683, 684, 707, 716, 828, 835, 843, 852, 863, 864, 876, 877, 892, 892, 914, 914, 930, 939, 946, 947, 953, 958, 961, 963, 971, 978, 984, 994, 1009, 1018, 1018, 1046], "q = (1/2, 0, 1/2)": [44, 48, 55, 70, 70, 73, 76, 80, 84, 96, 97, 102, 111, 116, 117, 117, 120, 125, 128, 133, 136, 139, 148, 151, 151, 164, 164, 168, 170, 172, 192, 196, 202, 204, 209, 209, 214, 219, 222, 222, 229, 233, 234, 244, 247, 251, 252, 256, 265, 270, 275, 276, 280, 280, 289, 295, 296, 297, 302, 303, 311, 324, 342, 346, 351, 352, 361, 366, 376, 381, 389, 393, 405, 406, 429, 430, 434, 442, 451, 458, 469, 475, 483, 491, 498, 503, 506, 506, 516, 519, 525, 538, 542, 544, 553, 560, 568, 578, 581, 589, 677, 684, 705, 719, 825, 836, 841, 851, 854, 861, 884, 888, 893, 895, 912, 916, 926, 927, 946, 953, 955, 960, 961, 963, 970, 971, 986, 994, 1012, 1015, 1044, 1067], "q = (1/2, 0, 0)": [47, 47, 58, 60, 66, 75, 80, 80, 84, 96, 99, 102, 108, 112, 116, 118, 121, 123, 130, 131, 135, 138, 147, 148, 156, 160, 164, 164, 167, 175, 189, 197, 202, 210, 211, 214, 216, 218, 220, 224, 228, 234, 239, 240, 245, 249, 255, 256, 261, 269, 274, 279, 280, 282, 283, 291, 294, 298, 305, 312, 315, 322, 339, 341, 352, 353, 360, 364, 373, 384, 389, 398, 409, 409, 424, 428, 436, 446, 454, 456, 469, 475, 482, 492, 498, 503, 507, 512, 514, 514, 527, 528, 540, 541, 547, 562, 576, 578, 585, 586, 678, 685, 704, 718, 825, 835, 840, 849, 857, 862, 884, 891, 893, 893, 910, 915, 926, 927, 948, 952, 957, 957, 963, 966, 966, 970, 985, 995, 1004, 1034, 1037, 1064], "q = (0, 1/2, 0)": [52, 56, 60, 66, 71, 73, 76, 83, 88, 90, 94, 104, 108, 112, 115, 116, 122, 124, 132, 133, 141, 143, 144, 146, 149, 157, 166, 172, 183, 185, 188, 194, 195, 203, 204, 207, 216, 222, 223, 229, 235, 236, 239, 243, 246, 247, 254, 256, 260, 265, 269, 272, 273, 282, 283, 288, 290, 296, 298, 311, 313, 324, 341, 347, 351, 357, 358, 365, 378, 383, 391, 395, 403, 409, 429, 441, 442, 444, 456, 464, 470, 473, 477, 490, 497, 504, 506, 507, 519, 521, 526, 538, 538, 546, 546, 556, 559, 563, 574, 584, 682, 683, 720, 722, 825, 835, 851, 853, 863, 863, 867, 874, 891, 903, 910, 914, 940, 940, 947, 949, 955, 960, 960, 961, 975, 979, 980, 988, 1001, 1005, 1045, 1057], "q = (0, 1/2, 1/2)": [57, 62, 65, 67, 75, 78, 78, 80, 85, 86, 96, 98, 99, 108, 116, 123, 126, 132, 132, 133, 135, 143, 144, 149, 154, 162, 168, 171, 174, 178, 188, 194, 198, 205, 205, 212, 215, 219, 227, 228, 232, 234, 236, 244, 244, 248, 250, 261, 264, 265, 266, 269, 272, 277, 279, 284, 293, 298, 299, 312, 323, 329, 339, 347, 347, 356, 360, 366, 377, 378, 391, 398, 404, 408, 426, 431, 450, 452, 455, 466, 470, 472, 476, 491, 500, 504, 510, 516, 520, 523, 523, 528, 535, 540, 548, 555, 555, 567, 575, 583, 682, 685, 720, 721, 825, 836, 853, 853, 858, 864, 865, 876, 892, 900, 913, 913, 936, 945, 948, 950, 957, 959, 961, 962, 976, 976, 981, 989, 996, 1000, 1041, 1064], "q = (1/2, 1/2, 0)": [62, 73, 77, 79, 85, 87, 88, 89, 94, 98, 103, 109, 114, 116, 117, 119, 127, 131, 132, 140, 142, 149, 151, 155, 157, 158, 173, 175, 179, 182, 184, 185, 190, 199, 200, 205, 208, 212, 213, 226, 230, 242, 242, 247, 247, 256, 259, 270, 272, 272, 273, 276, 281, 284, 285, 292, 298, 299, 307, 311, 320, 327, 335, 347, 348, 351, 360, 368, 372, 377, 383, 390, 398, 409, 430, 436, 437, 438, 448, 456, 464, 470, 481, 488, 495, 495, 510, 513, 514, 520, 522, 524, 534, 535, 545, 562, 571, 575, 585, 586, 680, 684, 714, 724, 827, 832, 844, 851, 856, 862, 881, 884, 891, 895, 908, 909, 924, 933, 942, 951, 954, 957, 960, 962, 971, 978, 989, 1008, 1024, 1025, 1027, 1062], "q = (1/2, 1/2, 1/2)": [65, 71, 76, 80, 80, 84, 88, 92, 93, 97, 104, 106, 107, 118, 119, 124, 127, 135, 137, 138, 142, 145, 150, 155, 163, 169, 169, 173, 182, 184, 184, 186, 189, 197, 199, 200, 208, 212, 215, 230, 233, 235, 235, 248, 255, 257, 262, 263, 267, 270, 273, 280, 282, 284, 288, 289, 297, 302, 306, 311, 321, 324, 334, 343, 349, 349, 362, 371, 371, 379, 388, 389, 400, 403, 430, 433, 435, 437, 453, 458, 462, 468, 482, 492, 494, 495, 498, 509, 516, 524, 528, 530, 534, 539, 555, 557, 567, 572, 579, 588, 680, 684, 714, 725, 826, 833, 847, 848, 856, 861, 882, 884, 892, 894, 907, 910, 924, 934, 942, 948, 955, 956, 961, 971, 973, 975, 977, 1012, 1018, 1020, 1035, 1065]}, "dispersion_cm-1": {"(ζ, 0, 0)": {"ζ = 0": [0, 0, 0, 43, 52, 53, 62, 69, 74, 78, 86, 86, 98, 104, 105, 112, 116, "…", 995, 1005, 1018, 1025, 1057], "ζ = 1/4*": [33, 35, 46, 51, 62, 66, 75, 80, 81, 87, 94, 96, 100, 105, 109, "…", 998, 1001, 1024, 1034, 1061], "ζ = 1/2": [47, 47, 58, 60, 66, 75, 80, 80, 84, 96, 99, 102, 108, 112, 116, "…", 995, 1004, 1034, 1037, 1064]}, "(0, ζ, 0)": {"ζ = 0": [0, 0, 0, 43, 53, 53, 63, 69, 75, 78, 86, 86, 98, 104, 106, 112, 116, "…", 1001, 1005, 1017, 1018, 1051], "ζ = 1/4*": [31, 34, 58, 62, 64, 71, 74, 77, 79, 87, 90, 91, 100, 103, 108, "…", 993, 1002, 1010, 1035, 1054], "ζ = 1/2": [52, 56, 60, 66, 71, 73, 76, 83, 88, 90, 94, 104, 108, 112, 115, "…", 988, 1001, 1005, 1045, 1057]}, "(0, 0, ζ)": {"ζ = 0": [0, 0, 0, 43, 50, 53, 62, 69, 78, 80, 86, 86, 98, 104, 109, 112, 116, 116, "…", 999, 1005, 1015, 1018, 1042], "ζ = 1/4*": [12, 21, 38, 43, 51, 53, 63, 66, 74, 80, 84, 93, 98, 103, 107, "…", 995, 1008, 1016, 1018, 1044], "ζ = 1/2": [16, 38, 39, 42, 54, 59, 68, 69, 74, 81, 85, 89, 98, 101, 104, "…", 994, 1009, 1018, 1018, 1046]}}, "density_of_states": {"bin_width_cm-1": 100, "percent_of_modes": [9, 17, 19, 11, 10, 11, 2, 2, 7, 11, 3]}, "mean_frequency_cm-1": 440, "mean_frequency_by_element_cm-1": {"Gd": 131, "Si": 587, "O": 486}, "debye_temperature_of_the_mean_frequency_K": 844, "widest_gap_cm-1": 99, "branch_groups": [{"branches": 100, "range_cm-1": [0, 591], "kinetic_energy_percent": {"O": 62, "Gd": 24, "Si": 14}}, {"branches": 2, "range_cm-1": [677, 687], "kinetic_energy_percent": {"Si": 53, "O": 47}}, {"branches": 2, "range_cm-1": [704, 726], "kinetic_energy_percent": {"O": 71, "Si": 28}}, {"branches": 12, "range_cm-1": [825, 916], "kinetic_energy_percent": {"O": 77, "Si": 23}}, {"branches": 16, "range_cm-1": [924, 1070], "kinetic_energy_percent": {"O": 63, "Si": 37}}], "zero_point_energy_meV_per_atom": 81.8, "vibrational_free_energy_meV_per_atom": {"50 K": 82, "100 K": 80, "200 K": 71, "298 K": 56, "600 K": -24, "1000 K": -183}, "vibrational_entropy_J_per_K_mol_atoms": {"50 K": 1.4, "100 K": 4.8, "200 K": 11.9, "298 K": 18.1, "600 K": 32.0, "1000 K": 43.8}, "isochoric_heat_capacity_J_per_K_mol_atoms": {"50 K": 2.9, "100 K": 7.3, "200 K": 13.5, "298 K": 17.2, "600 K": 22.1, "1000 K": 23.8}, "isochoric_specific_heat_at_298_K_J_per_g_K": 0.392, "mean_on_site_force_constant_N_per_m": {"Gd": 215, "Si": 727, "O": 294}, "rms_displacement_along_one_axis_at_298_K_Å": {"Gd": 0.075, "Si": 0.066, "O": 0.088}, "rms_displacement_along_one_axis_at_0_K_Å": {"Gd": 0.032, "Si": 0.04, "O": 0.057}, "rms_displacement_by_axis_at_298_K_Å": {"Gd": {"a": 0.076, "b": 0.076, "c": 0.073}, "Si": {"a": 0.064, "b": 0.064, "c": 0.068}, "O": {"a": 0.089, "b": 0.086, "c": 0.089}}}, "structure": {"cell": {"a": 6.679, "b": 6.713, "c": 12.137, "alpha": 94.05, "beta": 90.74, "gamma": 91.53}, "sites": [["Gd", "2i", 0.0518, 0.3267, 0.1165], ["Gd", "2i", 0.118, 0.0873, 0.3598], ["Gd", "2i", 0.3317, 0.8254, 0.1068], ["Gd", "2i", 0.3659, 0.2313, 0.6312], ["Si", "2i", 0.1476, 0.6244, 0.3839], ["Si", "2i", 0.1528, 0.151, 0.8834], ["Si", "2i", 0.3754, 0.7308, 0.5955], ["Si", "2i", 0.4883, 0.67, 0.8248], ["O", "2i", 0.0007, 0.6667, 0.0819], ["O", "2i", 0.0025, 0.9904, 0.8149], ["O", "2i", 0.0328, 0.2322, 0.5721], ["O", "2i", 0.0773, 0.419, 0.3164], ["O", "2i", 0.2276, 0.91, 0.6215], ["O", "2i", 0.2329, 0.0869, 0.0016], ["O", "2i", 0.2894, 0.7759, 0.3157], ["O", "2i", 0.2888, 0.5757, 0.493], ["O", "2i", 0.3028, 0.7101, 0.9059], ["O", "2i", 0.3431, 0.2142, 0.8127], ["O", "2i", 0.3588, 0.4867, 0.1277], ["O", "2i", 0.3784, 0.1376, 0.2093], ["O", "2i", 0.3991, 0.5801, 0.6968], ["O", "2i", 0.4168, 0.173, 0.4453]], "relaxed_in": "r²SCAN", "starting_structure": "a measured one from the Crystallography Open Database"}, "ground_state": {"method": "r²SCAN", "program": "dft", "energy_above_hull_meV_per_atom": 0, "magnetic_order": "ferrimagnetic", "kind_of_order_is_decided_in_this_method": false}, "notes_on_the_results": {"notes": ["The zone's boundary is listed only where a wave doubles the cell. The softest mode there has 74% of its kinetic energy on Gd and 18% on O, and moves the atoms mostly along b. Gd moves furthest.", "The remaining notes are on the crystal's structure and ground state.", "The magnetic order is undecided, since the lowest states are too close to rank with confidence. Its opposed Gd moments are equal, as in an antiferromagnet, and it counts as ferrimagnetic only because no symmetry relates their sites."]}, "run_times": {"this_property": ["r²SCAN single point, 595 runs (spin-polarised): from 41 s (44 atoms, 32 k-points) to 4.0 min (88 atoms, 16 k-points) on 16 vCPUs (AMD EPYC), summing to 20 h.", "PBEsol single point, 2 runs (44 atoms, spin-polarised): 96 s (18 k-points) and 4.8 min (90 k-points) on 4 vCPUs (Intel Xeon).", "PBEsol relaxation (44 atoms, 18 k-points, spin-polarised, 8 steps): 1.7 min on 4 vCPUs (AMD EPYC 9R45).", "PBEsol single point with band energies, 2 runs (44 atoms, 90 k-points, spin-polarised): 5 s (bands at 52 k-points) and 6 s (bands at 105 k-points) on one H100 GPU.", "PBEsol DFPT permittivity and Born charges with their ground state (44 atoms, 18 k-points, 32-point k-mesh for the field's response in a reduced basis, spin-polarised): 9.9 min on 16 vCPUs (AMD EPYC).", "phonopy, phonon spectrum and thermal properties from given force constants (44 atoms): 70 s on 4 vCPUs (Intel Xeon).", "phonopy, phonon density of states from given force constants (44 atoms): 16 s on 4 vCPUs (Intel Xeon).", "phonopy, phonon dispersion from given force constants (44 atoms): 3 s on 4 vCPUs (Intel Xeon).", "Together these used 327 vCPU-hours and 11 s of an H100."]}}